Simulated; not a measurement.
{"formula": "Cs2Ag2ZrTe4", "space_group": "C222", "property": "electronic permittivity and Born charges", "method": {"name": "HSE06 perturbation theory, with the ions held, on the structure from r²SCAN+rVV10", "program": "dft", "known_error": "In our tests of HSE06 on 19 crystals without moments, the electronic permittivity was typically 2% from the measured one, and at worst 35% too low."}, "notes": ["Those differ slightly, which adds to the error of any difference between the runs, and can by itself fail a check.", "The indices and the reflectance, at normal incidence, hold well below the gap and above the vibrations, and the polarisability is by Clausius and Mossotti's relation. A single permittivity is a mean over directions, and the single index and the reflectance follow from the mean electronic permittivity. The principal indices are listed lowest first, and the birefringence is their spread.", "Tensors have x along a and y in the plane of a and b, and a Born tensor is that of the atom at its site's listed position, with a row for each direction of the field. An element's sites are numbered in the structure's order.", "The structure's stability wasn't tested in HSE06.", "The values leave out spin–orbit coupling.", "The remaining notes are on the crystal's structure and ground state.", "r²SCAN+rVV10 puts Cu's and Ag's filled d levels too high, so such a compound's gap is typically 0.6 to 1.1 eV too narrow, and can close."], "caution": "Some of these results are doubtful; see the notes after them.", "structure": {"cell": {"a": 6.547, "b": 15.207, "c": 6.543}, "sites": [["Cs", "4k", 0.25, 0.25, 0.2601], ["Ag", "2a", 0, 0, 0], ["Ag", "2c", 0.5, 0, 0.5], ["Zr", "2b", 0, 0.5, 0], ["Te", "8l", 0.2429, 0.3943, 0.7582]], "relaxed_in": "r²SCAN+rVV10", "starting_structure": "a measured one from the Crystallography Open Database"}, "values": {"electronic_permittivity": 5.48, "refractive_index": 2.34, "principal_refractive_indices": [2.252, 2.372, 2.394], "birefringence": 0.142, "reflectance_below_the_gap": 0.161, "electronic_polarisability_Å3_per_formula_unit": 46.6, "electronic_permittivity_tensor": [[5.73, 0, 0], [0, 5.07, 0], [0, 0, 5.62]], "born_charges_e": [{"site": "Cs", "mean": 1.47, "tensor": [[1.3, -0.07, 0], [-0.04, 1.81, 0], [0, 0, 1.3]]}, {"site": "Ag1", "mean": 0.57, "tensor": [[0.73, 0, 0], [0, 0.36, 0], [0, 0, 0.63]]}, {"site": "Ag2", "mean": 0.62, "tensor": [[0.7, 0, 0], [0, 0.37, 0], [0, 0, 0.79]]}, {"site": "Zr", "mean": 2.02, "tensor": [[2.49, 0, 0], [0, 1.33, 0], [0, 0, 2.24]]}, {"site": "Te", "mean": -1.54, "tensor": [[-1.63, 0.87, 0.29], [0.46, -1.42, -0.47], [0.24, -0.74, -1.56]]}]}, "ground_state": {"method": "r²SCAN+rVV10", "program": "dft", "energy_above_hull_meV_per_atom": 0, "magnetic_order": "none"}, "notes_on_the_results": {"notes": ["The field's k-mesh was a little too coarse. So HSE06's response is corrected by two thirds of the change that r²SCAN shows from that mesh to a converged one, since HSE06's electronic permittivity changed by about that share in our tests. Uncorrected, the mean electronic permittivity is 5.33."]}, "run_times": {"this_property": ["HSE06 single point (9 atoms, 16 k-points): 16 s on 16 vCPUs (AMD EPYC).", "HSE06 DFPT permittivity and Born charges with their ground state (9 atoms, 16 k-points): 20 min on 16 vCPUs (AMD EPYC).", "r²SCAN DFPT permittivity and Born charges with their ground state (9 atoms, 16 k-points): 2.0 min on 4 vCPUs (AMD EPYC).", "r²SCAN DFPT permittivity and Born charges with their ground state (9 atoms, 48 k-points, further k-points of its own for the field's response): 34 s on 16 vCPUs (AMD EPYC).", "Together these used 5.7 vCPU-hours."]}}